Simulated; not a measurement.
{"title": "Electromigration barriers: the Si vacancy on Pd2Si(10-10)", "crystal": {"formula": "Pd2Si", "structure": "Fe2P type", "space group": "P-62m (189)", "r²SCAN conventional cell's edges in Å, and its angles": [6.471, 6.471, 3.501, 90.0, 90.0, 120.0]}, "face": "An ideal cut, bare and relaxed, with no search for a reconstruction or segregation. It has Pd and Si outermost. Of this plane's 7 ideal cuts it's the lowest in r²SCAN, at the exact composition. Those cuts are all between whole layers. A face with only part of its top layer wasn't among them, and can be lower.", "method": "Plane-wave PAW DFT, in a periodic slab of 90 atoms, 7.8 Å thick, with its lowest layers held, about 15 Å of vacuum and a dipole correction, at the perfect crystal's lattice at 0 K, with no spin–orbit coupling or zero-point energy. The learned potential PET-MAD proposed the starting structures, and gives none of the values. Structures and vibrations are r²SCAN's, without spin, with 0.25 eV of Gaussian smearing and k-points about 0.25 Å⁻¹ apart. Energies are single points on an interpolated mesh that is twice as fine, extrapolated from 0.15 eV of smearing to none, each with a search for lower electronic and magnetic states at 0.25 Å⁻¹. PBEsol and RPBE take those structures, scaled to their own volumes of the crystal. The smooth cutoff's middle is 390 eV in r²SCAN and 360 eV in the others.", "lab_check": "This method missed its lab check. The main method differed from 11 measured barriers of a metal's own adatom, on faces of Al, Cu, Ir, Rh and W, by 22% on average (9 too high), and gave no value for 1 more. Our limit for passing is 20%. Vacancies, formation energies and compounds' faces are unchecked.", "our_tests": "In r²SCAN, on pure metals, larger slabs moved 47 defects' easiest barriers on average by 5% of their mean size (0.29 eV at most, and 8 by over 10%), their formation energies by 10% (0.22 eV, and 22), and 39 activation energies by 4% (0.28 eV, and 7). Denser k-points moved barriers and activation energies by under 1% on average, and δD's prefactor by up to twofold. Compounds' faces weren't tested so. A search can miss a lower form or route. ", "about": "As this defect travels it carries 1 Si atom the other way. A migration barrier is the highest saddle of the lowest route found on which the defect advances without end, over the lowest form that has the same atoms, which needn't lie on that route. How much it carries depends on its number too, so the activation energy adds its formation energy, with atoms taken from or given to the bulk. That is an effective energy at 300 °C, with the chemical potentials that the bulk's single defects set at the exact composition. δD is its number per area in equilibrium, with its vibrations' entropy, times its diffusion coefficient and an atom's volume, on a terrace with no steps or thermal expansion. Neither δD nor the activation energy is given where it forms for under 0.15 eV in this slab, since a face with so cheap a defect wouldn't stay as it was cut. Rates are from classical harmonic transition-state theory, with the forms in equilibrium with each other, and are poor for barriers under about 0.15 eV. All methods use r²SCAN's vibrations of all the free atoms, in which any mode under 0.3 THz counts as that, but for a saddle's unstable one. Diffusion is that of a walk on the listed hops. A hop with no prefactor of its own takes that of r²SCAN's limiting one, and a form with no vibrations of its own takes the entropy of r²SCAN's lowest. The walk's count of parallel paths can be threefold off. The temperatures stand for a working chip, an accelerated test and the hottest step in making its wiring, at zero pressure. The current's force isn't calculated here. Lengths are in Å, volumes in Å³, charges in e and moments in μB. Directions have three indices. Bader charges are rough, and are left out where the program found their basins unstable.", "search": {"about": "The potential tried hops of near atoms of either element into an empty site, and of two in a chain where one alone fell back. The defect had to stay within about 5 Å across, with at most three further misplaced atoms or empty sites, and no deeper than 1.6 Å. It sought no saddle over 7 eV. r²SCAN screened the likely hops by single points, and refined the lowest routes by climbing-image elastic bands.", "on the potential": {"forms": 18, "elastic bands": 169}, "in r²SCAN": {"single points": 14, "relaxations": 1, "elastic bands": 1}}, "effective formation energy of its lowest form, eV": {"PBEsol": 0.6}, "supercell": [[10.5036, -6.4714, 0.0], [10.5036, 6.4714, 0.0], [0.0, 0.0, 23.0]], "top layers of the clean face, in r²SCAN": {"Si": {"mean Bader charge": 0.78}, "Pd": {"mean Bader charge": -0.48}}, "forms, with energies over each method's lowest": [{"form": 1, "energy, eV": {"r²SCAN": 0.0, "PBEsol": 0.0, "RPBE": 0.0}, "in r²SCAN": {"parts": [{"part": "Si vacancy", "site's depth under the top": 0.1, "neighbours": {"Pd": "2 at 2.19, 3 at 2.55, 1 at 2.77"}, "neighbours in the perfect cell": {"Pd": "2 at 2.38, 2 at 2.40, 2 at 2.54"}, "neighbours' mean Bader charges": {"Pd": -0.43}}], "structure": {"elements, in order": "Si12Pd24Si17Pd36", "positions": [[0.0, 0.0, 6.8375], [12.2542, -3.2357, 8.7057], [3.5012, 0.0, 6.8375], [5.2518, 3.2357, 8.7057], [7.0024, 0.0, 6.8375], [8.753, 3.2357, 8.7057], [10.5036, 0.0, 6.8375], [12.2542, 3.2357, 8.7057], [14.0048, 0.0, 6.8375], [5.2518, -3.2357, 8.7057], [17.506, 0.0, 6.8375], [8.753, -3.2357, 8.7057], [12.2542, -1.9623, 6.5], [10.5036, -4.0921, 7.2223], [10.5036, -1.5228, 8.7057], [1.7506, 0.6888, 8.7057], [15.7554, -1.9623, 6.5], [14.0048, -4.0921, 7.2223], [14.0048, -1.5228, 8.7057], [5.2518, 0.6888, 8.7057], [8.753, 4.5091, 6.5], [7.0024, 2.3793, 7.2223], [17.506, -1.5228, 8.7057], [8.753, 0.6888, 8.7057], [12.2542, 4.5091, 6.5], [10.5036, 2.3793, 7.2223], [10.5036, 4.9486, 8.7057], [12.2542, 0.6888, 8.7057], [5.2518, -1.9623, 6.5], [14.0048, 2.3793, 7.2223], [3.5012, -1.5228, 8.7057], [15.7554, 0.6888, 8.7057], [8.753, -1.9623, 6.5], [7.0024, -4.0921, 7.2223], [7.0024, -1.5228, 8.7057], [19.2566, 0.6888, 8.7057], [10.6527, 6.4203, 10.6143], [10.4601, -3.3598, 12.4815], [3.3523, -0.0511, 10.6142], [14.0481, -3.3597, 12.4813], [5.1389, -0.2269, 14.1458], [7.0334, -0.0255, 10.5492], [6.9458, 3.1062, 12.4977], [8.7043, -0.1197, 14.2455], [10.4588, -0.0357, 10.5581], [10.537, 3.1368, 12.4643], [12.2541, -0.1806, 14.2024], [14.0494, -0.0357, 10.558], [13.9715, 3.1367, 12.4641], [15.8041, -0.1199, 14.2454], [17.4755, -0.0255, 10.5491], [7.0592, -3.3652, 12.4975], [19.3695, -0.2265, 14.1459], [10.5241, -4.112, 10.1912], [12.2541, -1.9478, 10.8919], [12.254, -5.1531, 12.1485], [10.4575, -0.9219, 12.8149], [10.3807, -4.884, 14.2791], [12.2541, -2.6906, 13.9296], [13.9843, -4.112, 10.1912], [15.7518, -2.0625, 10.9145], [5.2153, 1.0135, 11.9367], [14.0508, -0.922, 12.8149], [3.6241, 1.5871, 14.2787], [15.7723, -2.6379, 14.0501], [7.0244, 2.3805, 10.2096], [8.809, 4.5463, 10.9013], [8.7371, 1.2021, 12.0859], [17.4933, -0.9288, 12.8045], [6.883, 1.4683, 14.2928], [8.778, 3.755, 13.8998], [10.4796, 2.3544, 10.1989], [12.2543, 4.3953, 10.8778], [12.2541, 1.0657, 11.9936], [10.7076, 5.5705, 12.8759], [10.4857, 1.4437, 14.3365], [12.2543, 3.5622, 13.9636], [14.0289, 2.3544, 10.1989], [5.1959, -1.9252, 10.9013], [15.7713, 1.2015, 12.0854], [3.2973, -0.9008, 12.8757], [14.0227, 1.4434, 14.3363], [5.227, -2.7167, 13.8995], [6.9805, -4.091, 10.2096], [8.7567, -2.0625, 10.9144], [8.7897, -5.4578, 11.9371], [7.0153, -0.9287, 12.8045], [17.6249, 1.4683, 14.2928], [8.736, -2.6378, 14.0503]]}}}], "hops, with energies likewise": [{"hop": 1, "from form": 1, "to form": 1, "moves": ["Si goes 3.28 Å, from Si's site to Si's site"], "saddle, eV": {"r²SCAN": 1.42, "PBEsol": 1.53, "RPBE": 1.31}, "r²SCAN Vineyard prefactor from form 1, THz": 15.0}], "directions": {"along [001]": {"the hops in one period of r²SCAN's route, each in some orientation and sense": [1], "limiting hop": {"r²SCAN": 1, "PBEsol": 1, "RPBE": 1}, "migration barrier, eV": {"r²SCAN": 1.42, "PBEsol": 1.53, "RPBE": 1.31, "spread": "0.22 eV, or 15% of their mean size"}, "activation energy, with its formation, eV": {"r²SCAN": 2.0, "PBEsol": 2.13, "RPBE": 1.73, "spread": "0.40 eV, or 20% of their mean size"}, "rates": {"r²SCAN unstable mode, i THz": 0.5, "r²SCAN Vineyard prefactor from form 1, in the fixed cell, THz": 15.0, "log10 of the passages over one such saddle each way, per second, over the number of defects in the lowest form": {"100 °C": {"r²SCAN": -6.0, "PBEsol": -7.5, "RPBE": -4.6, "spread": 2.9}, "300 °C": {"r²SCAN": 0.7, "PBEsol": -0.3, "RPBE": 1.6, "spread": 1.9}, "400 °C": {"r²SCAN": 2.5, "PBEsol": 1.7, "RPBE": 3.3, "spread": 1.6}}}, "log10 of the defect's own diffusion coefficient at 300 °C, in cm²/s": {"r²SCAN": -14.2, "PBEsol": -15.2, "RPBE": -13.3}, "log10 of δD, in cm³/s": {"100 °C": {"r²SCAN": -36.2, "PBEsol": -38.6, "RPBE": -32.6, "spread": 6.0}, "300 °C": {"r²SCAN": -27.1, "PBEsol": -28.8, "RPBE": -24.7, "spread": 4.1}, "400 °C": {"r²SCAN": -24.4, "PBEsol": -26.0, "RPBE": -22.4, "spread": 3.6}}, "limiting saddle, in r²SCAN": {"moving atoms": [{"element": "Si", "off the straight line": 0.99, "neighbours": {"Pd": "1 at 2.30, 1 at 2.32, 2 at 2.49"}, "Bader charge": 0.7}], "structure": {"elements, in order": "Si12Pd24Si17Pd36", "positions": [[0.0, 0.0, 6.8375], [12.2542, -3.2357, 8.7057], [3.5012, 0.0, 6.8375], [5.2518, 3.2357, 8.7057], [7.0024, 0.0, 6.8375], [8.753, 3.2357, 8.7057], [10.5036, 0.0, 6.8375], [12.2542, 3.2357, 8.7057], [14.0048, 0.0, 6.8375], [5.2518, -3.2357, 8.7057], [17.506, 0.0, 6.8375], [8.753, -3.2357, 8.7057], [12.2542, -1.9623, 6.5], [10.5036, -4.0921, 7.2223], [10.5036, -1.5228, 8.7057], [1.7506, 0.6888, 8.7057], [15.7554, -1.9623, 6.5], [14.0048, -4.0921, 7.2223], [14.0048, -1.5228, 8.7057], [5.2518, 0.6888, 8.7057], [8.753, 4.5091, 6.5], [7.0024, 2.3793, 7.2223], [17.506, -1.5228, 8.7057], [8.753, 0.6888, 8.7057], [12.2542, 4.5091, 6.5], [10.5036, 2.3793, 7.2223], [10.5036, 4.9486, 8.7057], [12.2542, 0.6888, 8.7057], [5.2518, -1.9623, 6.5], [14.0048, 2.3793, 7.2223], [3.5012, -1.5228, 8.7057], [15.7554, 0.6888, 8.7057], [8.753, -1.9623, 6.5], [7.0024, -4.0921, 7.2223], [7.0024, -1.5228, 8.7057], [19.2566, 0.6888, 8.7057], [10.67, 6.4016, 10.6255], [10.4711, -3.3768, 12.4642], [3.5013, 0.065, 10.4935], [14.0052, -3.4328, 12.5201], [3.5072, -0.8683, 14.8947], [6.835, -0.0704, 10.6256], [7.035, 3.0955, 12.4639], [8.6277, -0.2048, 14.119], [10.4918, -0.0472, 10.5637], [10.7514, 3.1854, 12.5453], [12.2361, -0.2198, 14.2479], [14.0052, -0.0687, 10.5653], [14.0034, 3.0493, 12.4502], [15.7727, -0.219, 14.2482], [17.5174, -0.0471, 10.5638], [6.7559, -3.2869, 12.5443], [19.3814, -0.204, 14.1195], [10.4918, -4.0961, 10.1912], [12.2426, -1.9588, 10.8822], [12.2598, -5.1838, 12.1035], [10.5016, -0.9634, 12.8421], [10.3768, -4.8669, 14.2879], [12.2509, -2.7532, 13.9742], [14.0047, -4.0596, 10.179], [15.767, -1.96, 10.8829], [5.2465, 1.2873, 12.1033], [14.0048, -0.9863, 12.8254], [3.502, 1.3915, 14.374], [15.759, -2.7527, 13.9747], [7.0145, 2.3754, 10.1913], [8.809, 4.5335, 10.9142], [8.659, 0.9433, 11.9243], [17.5076, -0.9623, 12.8421], [7.1299, 1.6047, 14.2869], [8.8786, 3.7907, 13.8621], [10.4779, 2.3535, 10.2562], [12.2405, 4.3887, 10.8796], [12.2748, 1.1035, 12.0516], [10.8114, 5.5854, 12.9495], [10.4622, 1.4619, 14.2405], [12.5284, 3.7355, 14.1812], [14.0045, 2.3241, 10.18], [5.2652, -2.0837, 10.88], [15.734, 1.1049, 12.0525], [3.501, -0.9567, 12.5969], [14.0038, 1.359, 14.3604], [4.9787, -2.739, 14.18], [7.0275, -4.1185, 10.2552], [8.6964, -1.9395, 10.9146], [8.8462, -5.5257, 11.9255], [6.6935, -0.8869, 12.9503], [17.5463, 1.462, 14.2419], [8.6272, -2.6817, 13.8623]]}}}, "across [001]": "The search found no route that advances without end."}, "for reference, copper's vacancy on (111), calculated alike": {"migration barrier, eV": {"r²SCAN": 0.74, "PBEsol": 0.75, "RPBE": 0.63}, "activation energy, with its formation, eV": {"r²SCAN": 1.61, "PBEsol": 1.68, "RPBE": 1.35}}, "doubts": ["Some of these results are doubtful; see the notes after them."], "notes_on_the_results": {"doubts": ["The crystal distorts easily: one vacancy or antisite can shift half of the bulk cell's atoms by about 0.08 Å or more, so its defects' energies and entropies may depend on the cell more than most crystals' do.", "The perfect crystal is close to unstable: its cell's softest vibration, of 0.4 THz, goes to 0.8i THz when its lengths grow by 1%. So its harmonic entropies and prefactors, and the numbers of defects and rates that rest on them, may be off tenfold or more."]}, "run_times": ["r²SCAN relaxation of the crystal, and its stresses in each functional, in the DFT code (9 atoms): 95 s on 16 vCPUs (AMD EPYC).", "r²SCAN relaxation of the clean face in the DFT code (15 atoms): 15 s on 16 vCPUs (AMD EPYC).", "r²SCAN relaxation (90 atoms): 59 s on 16 vCPUs (AMD EPYC 9755).", "r²SCAN single point, with a search for lower electronic states, in the DFT code, 3 runs (89 to 90 atoms): 24 to 30 s each on one H100.", "PBEsol single point, with a search for lower electronic states, in the DFT code, 3 runs (89 to 90 atoms): 15 to 16 s each on one H100.", "RPBE single point, with a search for lower electronic states, in the DFT code, 3 runs (89 to 90 atoms): 15 to 19 s each on one H100.", "r²SCAN vibrations in the DFT code (90 atoms): 53 s on one H100.", "search for forms and paths on a learned potential (89 atoms): 2,374 s on 16 vCPUs (AMD EPYC).", "r²SCAN single points on proposed structures in the DFT code, 3 runs (89 atoms): 12 to 28 s each on one H100.", "r²SCAN relaxation (89 atoms): 13 s on one H100.", "r²SCAN climbing-image elastic band in the DFT code (89 atoms): 34 s on one H100.", "r²SCAN vibrations, for some of the atoms, in the DFT code, 4 runs (89 atoms): 107 to 111 s each on one H100."]}